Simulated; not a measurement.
{"formula": "La5Sn3N", "space_group": "C2/m", "property": "relaxed structure and formation energy", "method": {"name": "r²SCAN", "program": "dft", "known_error": "On alloys and other crystals with few anions or none in our tests, it missed measured formation enthalpies by 0.05 eV per atom and volumes by 1.5% on average. Its competing phases and elements may have used any of our builds. Put on one zero, their energies agreed within 0.13 meV per atom in nine of ten, but about one magnetic run in fifty ended in another state."}, "notes": ["A learned potential took the relaxation's first steps, and DFT finished it. No distortion of lower symmetry was looked for, except any that an order of spins or orbitals brings, so the crystal may be unstable against one.", "The values with spin–orbit coupling rest on a further run, with no atom moved. All the others leave it out.", "The hull is built from a list of measured and predicted phases of these elements, in the same method. Most of those were relaxed by a learned potential and then loosely by DFT, which in a few left the potential's cell as it was.", "A label such as La1 counts that element's sites, in the structure's order.", "The formation energy is relative to double hcp La, grey Sn and N₂ molecules."], "caution": "Some of these results are doubtful; see the notes after them.", "structure": {"cell": {"a": 9.441, "b": 16.335, "c": 6.93, "beta": 89.68}, "sites": [["La", "4g", 0, 0.3233, 0], ["La", "4h", 0, 0.3435, 0.5], ["La", "4i", 0.2137, 0, 0.238], ["La", "8j", 0.1076, 0.1073, 0.7438], ["Sn", "4i", 0.4059, 0, 0.7743], ["Sn", "8j", 0.2026, 0.2026, 0.2623], ["N", "2a", 0, 0, 0], ["N", "2c", 0, 0, 0.5]], "relaxed_in": "r²SCAN", "before_relaxation": {"source": "a guess, made by putting other elements into another crystal's structure, and relaxing or resizing it with learned potentials", "space_group": "C2/m", "cell": {"a": 9.466, "b": 16.311, "c": 6.786, "beta": 90.52}, "sites": [["La", "4g", 0, 0.3175, 0], ["La", "4h", 0, 0.3527, 0.5], ["La", "4i", 0.2107, 0, 0.2397], ["La", "8j", 0.1065, 0.1073, 0.7442], ["Sn", "4i", 0.4095, 0, 0.8033], ["Sn", "8j", 0.2056, 0.206, 0.2856], ["N", "2a", 0, 0, 0], ["N", "2c", 0, 0, 0.5]]}}, "values": {"formation_energy_eV_per_atom": -1.062, "energy_above_hull_meV_per_atom": 7, "cohesive_energy_eV_per_atom": 4.86, "band_gap_eV": 0.0, "states_at_fermi_level_per_eV_per_atom": 0.27, "unenhanced_sommerfeld_coefficient_mJ_per_K2_per_mol_of_atoms": 0.63, "density_g_per_cm3": 6.62, "volume_Å3_per_atom": 29.69, "magnetic_order": "none", "formation_energy_with_spin_orbit_eV_per_atom": -1.065, "band_gap_with_spin_orbit_eV": 0.0, "states_at_fermi_level_with_spin_orbit_per_eV_per_atom": 0.28, "dimensions_of_bonding": 3, "is_polar": false, "nearest_neighbours_Å": {"La–N": 2.61, "La–Sn": 3.3}, "neighbours": {"La1": "6 Sn (2 at 3.30, 2 at 3.36 and 2 at 3.40 Å) and 4 La (2 at 3.48 and 2 at 4.08 Å)", "La2": "6 Sn (2 at 3.30, 2 at 3.35 and 2 at 3.41 Å) and 2 La at 3.48 Å", "La3": "2 N at 2.61 and 2.71 Å (81° apart), 5 Sn (4 at 3.32 to 3.68 and 1 at 4.15 Å) and 8 La (2 at 3.50 and 6 at 3.98 to 4.15 Å)", "La4": "2 N at 2.64 and 2.69 Å (81° apart), 5 Sn at 3.32 to 4.02 Å and 8 La (2 at 3.50 and 6 at 3.95 to 4.14 Å)", "Sn1": "9 La (8 at 3.30 to 3.68 and 1 at 4.15 Å) and 1 Sn at 3.61 Å", "Sn2": "9 La at 3.30 to 4.02 Å and 1 Sn at 3.75 Å", "N1 and N2": "6 La at 2.61 to 2.71 Å [NLa₆ octahedron, angles 81 to 99°]"}, "lowest_mixture_of_other_formulas": [{"formula": "La6Sn3N2", "space_group": "I4/mmm", "share_of_atoms": 0.611, "formation_energy_eV_per_atom": -1.158, "structure_is_from": "Alexandria"}, {"formula": "La4Sn3", "space_group": "I-43d", "share_of_atoms": 0.389, "formation_energy_eV_per_atom": -0.931, "structure_is_by_analogy": true}], "energy_above_that_mixture_meV_per_atom": 7}, "notes_on_the_results": {"notes": ["The states at the Fermi level are averaged over about 0.1 eV. Its bands overlap so little that this average may be what gives it most of them, so they and the Sommerfeld coefficient are only rough.", "Another structure of this formula, one from Alexandria in space group P6_3/mcm, is level with the crystal, and has nearly the same volume.", "No lower state came from starting with parallel or opposed spins.", "It has no gap, as the valence and conduction bands overlap, by at least 0.09 eV.", "With spin–orbit coupling it has no gap, as the valence and conduction bands overlap by at least 0.08 eV. Without it there is none, as they overlap by at least 0.09 eV. The two overlaps come from different k-points, so a change in them needn't all be the coupling's."]}, "run_times": {"relaxation_and_ground_state": ["The learned potential PET-MAD, first guess at the structure, which DFT may not use (18 atoms): 12 s on 4 vCPUs (AMD EPYC).", "r²SCAN single point (18 atoms, 24 k-points, spin-polarised): 2.6 min on 4 vCPUs (Intel Xeon).", "r²SCAN single point, 11 runs: from 9 s (18 atoms, 90 k-points, light settings) to 48 s (18 atoms, 72 k-points, spin-polarised, light settings) on 16 vCPUs, summing to 4.9 min.", "r²SCAN relaxation (18 atoms, 80 k-points, 6 steps): 49 s on 16 vCPUs (Intel Xeon).", "r²SCAN single point with band energies, 3 runs (18 atoms, 96 k-points): from 23 s (bands at 30 k-points) to 46 s (bands at 28 k-points) on 16 vCPUs, summing to 1.8 min.", "r²SCAN single point with density of states (18 atoms, 36 k-points, 288-point k-mesh for the density of states): 20 s on 16 vCPUs (AMD EPYC).", "r²SCAN+SOC single point with density of states (18 atoms, 36 k-points, 288-point k-mesh for the density of states): 90 s on 16 vCPUs (AMD EPYC).", "r²SCAN+SOC single point with band energies (18 atoms, 36 k-points, bands at 14 k-points): 30 s on 16 vCPUs (AMD EPYC).", "Together these used 2.8 vCPU-hours."]}}